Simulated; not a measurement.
{"formula": "C6H20BGaO", "space_group": "P-1", "property": "orbital make-up of the electronic states", "method": {"name": "r²SCAN+rVV10, with Löwdin's projections of the states", "program": "our DFT code", "known_error": "In our tests on 61 crystals, our DFT code and VASP agreed within 0.05 eV on a centre and 1 point on a share nine times in ten, but another choice of orbitals often changes a share by 10 to 60% of itself, and typically moves a centre by 0.1 eV, or by 0.3 for an early metal's d and 0.7 for a metal's p."}, "notes": ["Our DFT code projects the states on free atoms' orbitals, made orthogonal by Löwdin's method, and our own script averages over energy, so counts and shares are approximate.", "A shell's centre is the mean energy of the middle 80% of its filled states, over all its element's atoms, and its marks are the means around their 10% and 90% points. Its count includes its share of the bonds, so a formally empty shell has one too.", "What a shell has below the lowest energy that is counted, as in the 2s bands of N, O and F, is left out, so its count can be short.", "Energies are from the valence-band top, and states are counted down to −12 eV, or −17 for Ga 4s. A shell may have gaps between its marks, so its centre is a mean and needn't be a level. Weight in a distant band can pull a mark far out, and the centre too.", "The shares of the highest filled and the lowest empty state are means over any states that are degenerate with them. Those within 0.3 eV can differ, since a flatter band nearby can outweigh that state.", "The remaining notes are on the crystal's structure and ground state.", "In a crystal of molecules, the gap in r²SCAN+rVV10 was typically 35 to 45% narrower than by G₀W₀ in our tests."], "caution": "Some of these results are doubtful; see the notes after them.", "values": {"filled_shells": {"Ga 4s": {"electrons_per_atom": 0.8, "centre_eV": -4.98, "lower_mark_eV": -10.9, "upper_mark_eV": -1.3}, "Ga 4p": {"electrons_per_atom": 1.2, "centre_eV": -3.25, "lower_mark_eV": -10.0, "upper_mark_eV": -0.1}, "H 1s": {"electrons_per_atom": 0.8, "centre_eV": -4.0, "lower_mark_eV": -9.9, "upper_mark_eV": -1.1}, "B 2p": {"electrons_per_atom": 2.7, "centre_eV": -1.45, "lower_mark_eV": -3.3, "upper_mark_eV": -0.5}, "C 2p": {"electrons_per_atom": 3.3, "centre_eV": -3.39, "lower_mark_eV": -6.5, "upper_mark_eV": -0.8}, "O 2p": {"electrons_per_atom": 4.4, "centre_eV": -3.75, "lower_mark_eV": -8.4, "upper_mark_eV": -0.3}}, "shares_within_0.3_eV_of_the_valence_band_top_percent": {"C 2p": 48, "O 2p": 18, "H 1s": 13, "Ga 4p": 10, "B 2p": 6, "Ga 4s": 1, "the rest": 3}, "shares_within_0.3_eV_of_the_conduction_band_bottom_percent": {"H 1s": 34, "C 2p": 11, "Ga 4s": 8, "Ga 4p": 5, "B 2p": 2, "the rest": 40}, "shares_of_the_highest_filled_state_percent": {"C 2p": 57, "Ga 4p": 15, "H 1s": 12, "O 2p": 9, "B 2p": 5, "the rest": 3}, "shares_of_the_lowest_empty_state_percent": {"H 1s": 39, "C 2p": 9, "Ga 4s": 7, "Ga 4p": 1, "B 2p": 1, "the rest": 44}}, "structure": {"cell": {"a": 7.304, "b": 7.628, "c": 10.194, "alpha": 81.4, "beta": 74.3, "gamma": 63.16}, "sites": [["Ga", "2i", 0.2061, 0.3516, 0.2473], ["H", "2i", 0.0806, 0.5414, 0.724], ["H", "2i", 0.0337, 0.8811, 0.381], ["H", "2i", 0.0749, 0.7109, 0.0611], ["H", "2i", 0.0818, 0.1578, 0.2619], ["H", "2i", 0.115, 0.8922, 0.1234], ["H", "2i", 0.1414, 0.6841, 0.8406], ["H", "2i", 0.1591, 0.6401, 0.4466], ["H", "2i", 0.2133, 0.7122, 0.6326], ["H", "2i", 0.1905, 0.3328, 0.5049], ["H", "2i", 0.2415, 0.0025, 0.7137], ["H", "2i", 0.2615, -0.0163, 0.8837], ["H", "2i", 0.2787, 0.1851, 0.7783], ["H", "2i", 0.2403, 0.391, -0.0118], ["H", "2i", 0.364, 0.1054, 0.4281], ["H", "2i", 0.3787, 0.8428, 0.2216], ["H", "2i", 0.4041, 0.7952, 0.3924], ["H", "2i", 0.4441, 0.2969, 0.4058], ["H", "2i", 0.4115, 0.1531, 0.0353], ["H", "2i", 0.5012, 0.5974, 0.2834], ["H", "2i", 0.478, 0.3514, 0.0278], ["B", "2i", 0.0901, 0.6995, 0.7351], ["C", "2i", 0.0347, 0.7962, 0.1499], ["C", "2i", 0.1634, 0.7357, 0.3566], ["C", "2i", 0.2008, 0.0877, 0.8027], ["C", "2i", 0.3103, 0.2643, 0.4139], ["C", "2i", 0.3741, 0.7431, 0.3099], ["C", "2i", 0.3478, 0.309, 0.0551], ["O", "2i", 0.1224, 0.655, 0.2537]], "relaxed_in": "r²SCAN+rVV10", "starting_structure": "a measured one from the Crystallography Open Database"}, "ground_state": {"method": "r²SCAN+rVV10", "program": "our DFT code", "energy_above_hull_meV_per_atom": 168, "magnetic_order": "none"}, "notes_on_the_results": {"notes": ["The rest of the states lies in shells that aren't named, such as most elements' outer s, or in no orbital, as between the atoms. At the conduction-band bottom it is so large that the named shells are a poor description.", "The remaining notes are on the crystal's structure and ground state.", "Its volume ends 10% smaller than in the measured structure from which it began. The calculation leaves out thermal and zero-point expansion."]}, "run_times": {"this_property": ["Our DFT code, r²SCAN+rVV10 single point with density of states (58 atoms, 48 k-points, 432-point k-mesh for the density of states): 1.7 min on 16 vCPUs (AMD EPYC)."]}}